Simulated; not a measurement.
{"formula": "TiNi2Ga2", "space_group": "Pmmn", "property": "plasma frequency and Fermi velocity", "method": {"name": "r²SCAN", "program": "The DFT code and BoltzTraP2 26.3.1", "known_error": "In our tests on 28 metals, its plasma frequencies missed the measured ones by 13% in the median and were mostly too high, most of all in the magnets Fe and FeSn, at 1.7 and 2.6 times the measured."}, "notes": ["BoltzTraP2 interpolated the bands from 648 irreducible k-points. The sums over the Fermi surface are at 300 K, without spin–orbit coupling. The plasma frequency is Drude's, unscreened. All electrons are taken to have one mean free path λ, which isn't calculated. Correlations that make electrons heavier are left out."], "structure": {"origin_choice": 2, "cell": {"a": 4.034, "b": 4.06, "c": 8.547}, "sites": [["Ti", "2a", 0.25, 0.25, 0.1791], ["Ni", "2b", 0.25, 0.75, 0.3315], ["Ni", "2b", 0.25, 0.75, 0.9993], ["Ga", "2a", 0.25, 0.25, 0.5067], ["Ga", "2a", 0.25, 0.25, 0.8288]], "relaxed_in": "r²SCAN", "starting_structure": "a calculated one from the Alexandria database"}, "values": {"plasma_frequency_eV": 3.69, "rms_fermi_velocity_1e5_m_per_s": 4.19, "resistivity_times_mean_free_path_1e-16_ohm_m2": 16.2, "lowest_plasma_frequency_eV": 1.72, "highest_plasma_frequency_eV": 4.58, "resistivity_times_mean_free_path_along_best_axis_1e-16_ohm_m2": 10.9, "resistivity_times_mean_free_path_along_worst_axis_1e-16_ohm_m2": 60.7}, "ground_state": {"method": "r²SCAN", "program": "dft", "energy_above_hull_meV_per_atom": 65, "magnetic_order": "none"}, "notes_on_the_results": {"notes": ["The plasma frequency is 4.58 eV along a, 4.10 along b and 1.72 along c, with a root mean square of 3.69. On their own k-mesh, these sums have 0.41 states per eV and atom at the Fermi level.", "The resistivity times λ is 10.9 × 10⁻¹⁶ Ω m² along a, 13.1 along b and 60.7 along c, with a harmonic mean of 16.2."]}, "run_times": {"this_property": ["r²SCAN single point with band energies (10 atoms, 294 k-points, bands at 107 k-points): 21 s on 4 vCPUs (AMD EPYC).", "r²SCAN single point with band energies, 4 runs (10 atoms, 294 k-points): from 11 s (bands at 255 k-points) to 18 s (bands at 320 k-points) on 16 vCPUs, summing to 59 s.", "BoltzTraP2, band interpolation and Boltzmann transport, 3 runs (10 atoms, 6 bands): from 4 s (107 irreducible k-points) to 5 s (648 irreducible k-points) on 4 vCPUs, summing to 13 s.", "Together these used 18 vCPU-minutes."]}}